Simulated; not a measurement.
{"formula": "KFeCr2O8", "space_group": "C2/m", "property": "Bader charges", "method": {"name": "r²SCAN+U (U = 2.5 eV on Fe and 1 eV on Cr), with Bader's analysis of the density", "program": "our DFT code", "known_error": "In our tests on over 100 crystals, our DFT code's and VASP's mean charges of an element differed by 0.01 e in the median, and by about 0.3 e at most, in perchlorates, where our DFT code's match a calculation with all the electrons."}, "notes": ["Sites are numbered by element in the order of the structure's list, and are given only where an element's atoms differ by 0.05 e or more.", "A Bader charge is not an oxidation state: in a salt it's usually smaller, and in an alloy it also counts how the atoms share the space.", "Our own script averages the atoms' charges, and gives any maximum of the density on a bond between two like atoms of a non-metal or metalloid to those atoms.", "The remaining notes are on the crystal's structure and ground state.", "In our tests on oxides, the gap in r²SCAN with a U missed measured ones by 0.5 eV on average, and was about as often too wide as too narrow.", "r²SCAN+U can choose the wrong magnetic order, or give one to a crystal that really has none."], "structure": {"cell": {"a": 8.64, "b": 5.496, "c": 7.682, "beta": 94.9}, "sites": [["K", "2a", 0, 0, 0], ["Fe", "2c", 0, 0, 0.5], ["Cr", "4i", 0.3743, 0, 0.7074], ["O", "4i", 0.2284, 0, 0.5568], ["O", "4i", 0.3152, 0, 0.8986], ["O", "8j", 0.0191, 0.2513, 0.3156]], "relaxed_in": "r²SCAN+U (U = 2.5 eV on Fe and 1 eV on Cr)", "starting_structure": "a calculated one from the Materials Project"}, "values": {"mean_charges_e": {"K": 0.91, "Fe": 2.03, "Cr": 2.22, "O": -0.92}, "charges_of_unlike_sites_e": {"O1": -0.91, "O2": -0.8, "O3": -0.98}, "mean_basin_volumes_Å3": {"K": 20.1, "Fe": 7.4, "Cr": 7.3, "O": 16.7}}, "ground_state": {"method": "r²SCAN+U", "program": "our DFT code", "energy_above_hull_meV_per_atom": 0, "magnetic_order": "antiferromagnetic"}, "notes_on_the_results": {"notes": ["The basins leave out 3% of the cell, where the density is under 0.001 electrons per bohr³."]}, "run_times": {"this_property": ["Our DFT code, r²SCAN+U single point with Bader charges (24 atoms, 120 k-points, spin-polarised): 61 s on 16 vCPUs (AMD EPYC)."]}}